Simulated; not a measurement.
{"formula": "Y3Ir2", "space_group": "R-3c", "property": "optical response and colour of a metal", "method": {"name": "r²SCAN", "program": "dft", "known_error": "In our tests on 21 metals, its reflectance near 633 nm missed the measured one by 4 percentage points in the median, but by 19 to 28 in copper, TiN and AuAl₂, and in an earlier test by 38 in VN."}, "notes": ["The spectrum is that of independent particles, without local fields or spin–orbit coupling. The free electrons' damping isn't calculated, but taken as 0.1 eV. The transitions between bands are smeared by 0.1 eV, and their lifetimes, which would smooth peaks and dips, are left out.", "A reflectance is a flat surface's at normal incidence, and the colour is that of its mirror reflection in daylight. They and ε are means over polarisations. The film is free-standing and has that mean ε, and the sunlight is AM1.5G. The sphere is far smaller than the wavelength, and a value for a range is a mean over photon energy.", "The lowest plasmon is taken as the first energy at which ε₁ rises through zero with an ε₂ under 2, or under 5 if that zero is sharp. The strongest peak of energy loss can lie far higher. Over 8 eV ε₁ often grazes zero, so the plasmon can be many eV wide, and another zero could have counted. Its energy hasn't been tested against measurement."], "caution": "The crystal's structure or ground state is in some doubt; see the notes after the results.", "structure": {"cell": {"a": 6.905, "c": 18.78}, "sites": [["Y", "18e", 0.3464, 0, 0.25], ["Ir", "12c", 0, 0, 0.172]], "relaxed_in": "r²SCAN", "starting_structure": "a guess, made by putting other elements into a known structure and scaling its cell"}, "values": {"unscreened_plasma_energy_of_free_electrons_eV": 2.91, "polarisation_of_plasmon_and_onset": "none, as they are those of the mean ε", "lowest_plasmon_eV": 12.59, "interband_onset_eV": null, "reflectance_percent": {"450 nm": 49, "550 nm": 47, "633 nm": 48, "650 nm": 48}, "permittivity_at_633_nm": {"ε1": 4.1, "ε2": 17}, "interband_ε2": {"0.5 eV": 62, "0.75 eV": 29, "1 eV": 21, "1.25 eV": 19, "1.5 eV": 19, "2 eV": 17, "3 eV": 15, "5 eV": 6.3}, "colour_CIELAB": {"L*": 75, "a*": 1, "b*": -1, "C*": 2}, "sunlight_absorbed_by_an_opaque_piece_percent": 49, "daylight_through_a_10_nm_film_percent": 28, "width_of_hyperbolic_range_eV": 0.0, "absorption_of_a_small_sphere_in_water_um2_per_um3": {"400 to 700 nm": 14, "700 to 1350 nm": 6.5}, "mean_interband_ε2_from_800_to_2500_nm": 27}, "ground_state": {"method": "r²SCAN", "program": "dft", "energy_above_hull_meV_per_atom": 113, "magnetic_order": "none"}, "notes_on_the_results": {"notes": ["The mean ε₁ first rises through zero at 1.05 eV, but with an ε₂ of 21 that is too damped to count as a plasmon. The lowest zero that is sharp, or has little loss, is the plasmon at 12.59 eV.", "The mean ε₂ of the transitions between bands is already over 1 at 0.3 eV, the lowest energy that is looked at, so no onset is given. A clear window, in which it stays under 1 just above the plasmon, is looked for only where the plasmon lies under 5 eV.", "At 633 nm, by axis, ε is 6.6 + 15i across c and −0.78 + 20i along c. Depending on the polarisation, it reflects 44% across c and 55% along c, a contrast of 10 points by the unrounded values.", "The absorption of a small sphere of it in water has no strong, clear peak between 0.5 and 5 eV, but rises to 76 μm² per μm³ by 5 eV. The sphere's plasmon needs ε₁ near −3.5 and a small ε₂.", "From 1.64 eV to 3.44 eV, ε₁ is negative for one polarisation and positive for another, and that is the widest of several such stretches. But to count as hyperbolic it has to be larger in size than ε₂ in both, and no such range is 0.05 eV wide. Within that stretch it comes nearest at 2.28 eV, where ε is 6.4 + 14i across c and −3.0 + 18i along c.", "The remaining notes are on the crystal's structure and ground state.", "Another structure of this formula, one built by analogy with a form of La₃Ir₂, in space group R-3, lies 93 meV per atom below the crystal.", "Another structure of this formula, one from the Materials Project in space group I4/mcm, lies 91 meV per atom below the crystal."]}, "run_times": {"this_property": ["r²SCAN single point with independent-particle optics (10 atoms, 320 k-points, 191 bands, k·p interpolation between the k-points): 4.2 min on 4 vCPUs (Intel Xeon)."]}}